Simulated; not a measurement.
{"property": "adsorption energy beyond DFT", "adsorbate": "BCl3", "adsorbate_name": "boron trichloride", "adsorbate_formula": "BCl3", "surface": "bare monoclinic HfO₂(-111)", "series": ["Adsorption of chlorinating gases on bare monoclinic HfO₂(-111), changing the gas", "Adsorption of compounds of B on bare monoclinic HfO₂(-111), changing the ligands", "Adsorption of the compounds MCl3 on bare monoclinic HfO₂(-111), changing the central atom M", "Adsorption of BCl3 on bare oxides, changing the oxide", "Adsorption of BCl3 on bare HfO₂, changing its form and face", "Adsorption of BCl3 on monoclinic HfO₂(-111), changing how the surface is ended"], "definition": "The energy of the slab with one adsorbate, less those of the relaxed clean slab and the free adsorbate, so that a negative one means binding. It has no zero-point, thermal or spin–orbit term.", "slab": "The slab was cut from the bulk crystal, with 3 trilayers, of which the lowest is held. Its back is bare and relaxed. Its cell has 72 O and 36 Hf, and one adsorbate on one side, which is 0.76 per nm².", "structures": "A value beyond DFT is from single points on r²SCAN+rVV10's lattice and structures, and not at its own minimum. The structure with the adsorbate is the lowest found in which it stays whole, from poses that learned potentials proposed. Its B is bonded to 1 O of the surface; 2 of its Cl are each bonded to 1 Hf of the surface.", "methods": {"RPA": "Exact exchange and the RPA's correlation on PBEsol's orbitals, with PAW, cutoffs of 570 eV for the orbitals and 200 eV for the response, and the DFT code's own corrections for that cutoff and for the mesh. It takes the whole slab, without spin, in a cell 22 Å high, with the Γ point, and the free adsorbate in a box. rSE adds renormalised single excitations.", "the functionals": "Plane-wave PAW DFT, with a dipole correction and Gaussian smearing of 0.01 eV, extrapolated to none. r²SCAN+rVV10 relaxed the slabs at a cutoff of 570 eV with the Γ point. rev-vdW-DF2, RPBE-D3, HSE06-D3 and ωB97M-V are self-consistent single points on those structures, at 510 eV (570 for ωB97M-V). D3 is the dftd3 library's, with zero damping for RPBE and Becke–Johnson damping for HSE06. The free adsorbate is in a box, at Γ. The DFT code's cutoffs are the middle of a smooth edge, and its single points have its search for lower electronic states. The slab's runs have no spin, and that with the adsorbate was tested for a magnetic state."}, "known_errors": {"beyond DFT": "This sort of face and adsorbate is unchecked against measurements. Against 13 measured energies of small molecules on bare TiO₂, RPA+rSE erred by 0.23 eV (29%) on average, nearly all by binding too strongly, which missed our marks; RPA erred by 0.06 eV (8%) on average, which met our marks; r²SCAN+rVV10 erred by 0.14 eV (18%) in the same cases. rSE can overshoot in bonds to a metal with an empty d shell. In 76 adsorptions on covalent faces, mostly weak ones (with a median of 0.4 eV), correcting a cluster to CCSD(T) moved RPA+rSE by 0.03 eV (6%) on average, and the RPA alone lay 0.09 eV (17%) from the result. In tests of convergence alone, a finer mesh or a higher response cutoff moved the RPA by 0.01 eV (1%) on average.", "the functionals": "Against 25 measured energies of small molecules on bare MgO, TiO₂ and ZnO, r²SCAN+rVV10 passed our check. It missed them by 0.12 eV on average (20% of their mean), always binding too strongly, and changes between like cases by 0.08 eV (23%). The other methods' errors in the energies were 9% in rev-vdW-DF2, 17% in RPBE-D3, 24% in HSE06-D3 and 19% in ωB97M-V. None of those adsorbates had B or Cl, so this case counts as unchecked. In 76 adsorptions of molecules on silicon and, less often, its oxide and nitride, mostly weak ones, the mean differences from our values corrected to CCSD(T) were 8% (0.05 eV) for r²SCAN+rVV10, 10% for rev-vdW-DF2, 12% for ωB97M-V, 15% for RPBE-D3 and 17% for HSE06-D3. In 70 random cases, two searches that were at least as thorough as this one differed by over 0.05 eV in five (by up to 1.2 eV, or about 50%), and in a sixth only one of them found a minimum with the molecule whole. So a lower structure is missed in a few per cent or more. In 25 cases, 1.3 to 2 times the area moved the energy by 0.02 eV on average (1%), and 0.19 at most. In 27 cases on nine crystalline faces, a slab half as thick again moved it by 0.01 eV on average (1%) and 0.08 at most, but on rutile TiO₂(110) the thickness moved it by up to 0.3 eV (12%)."}, "adsorption_energy_eV": {"RPA+rSE": -2.82, "RPA": -2.72, "r²SCAN+rVV10": -2.95, "rev-vdW-DF2": -2.57, "RPBE-D3": -2.29, "HSE06-D3": -3.12, "ωB97M-V": -3.07}, "agreement": "All the methods agree on the sign.", "parts_of_RPA+rSE_eV": {"without_correlation": -2.01, "RPA_correlation": -0.71, "single_excitations": -0.1}, "structure": {"about": "In Å, from the slab's nearest atom, with z along the outward normal.", "cell_ang": [[11.87, 0.0, 0.0], [-4.945, 11.033, 0.0], [0.0, 0.0, 30.0]], "adsorbate": ["B 0.15 0.49 1.27", "Cl 1.28 2.17 1.22", "Cl 0.84 -0.56 2.55", "Cl -1.63 1.13 1.74"], "nearest_atoms_of_the_slab": ["O 0.00 0.00 0.00", "Hf -1.79 0.86 -0.92", "Hf 1.50 2.98 -1.35", "O 3.51 2.60 -0.70", "O -0.50 2.42 -1.21", "O -2.87 2.74 -0.52", "Hf 1.01 -0.96 -1.58", "O -2.88 -1.08 -0.57", "O 1.92 1.00 -1.95", "O 2.78 -1.00 -0.50", "O 0.37 4.76 -1.07", "O -0.24 -2.53 -1.08", "O -0.78 -0.08 -2.44"]}, "run_times": ["the RPA on PBEsol's orbitals, in the DFT code, 2 runs (108 to 112 atoms): 60 to 72 s each on one H200.", "the RPA on PBEsol's orbitals, in the DFT code (4 atoms): 23 s on one H100."]}